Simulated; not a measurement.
{"formula": "GeSiON2", "space_group": "Cm", "property": "refractive index and optical absorption", "method": {"name": "r²SCAN by independent particles, moved to HSE06's gap, without excitons, local fields, phonons or spin–orbit coupling", "program": "dft", "known_error": "In our tests on 54 crystals with direct gaps over 1.2 eV, it missed the refractive index measured below the gap by 3% on average, while Abbe numbers were about a quarter too high, and absorption near the edge was often only half the measured."}, "notes": ["The remaining notes are on the crystal's structure and ground state.", "The gap in r²SCAN is typically 20 to 30% too narrow, by our tests."], "values": {"refractive_index_at_long_wavelengths": 1.82, "electronic_permittivity": 3.33, "refractive_index_at_589_nm": 1.85, "refractive_index_at_589_nm_by_polarisation": {"along b": 1.8, "at 14° from a": 1.86, "at 13° from c": 1.89}, "birefringence_at_long_wavelengths": 0.085, "birefringence_at_589_nm": 0.089, "abbe_number": 51, "onset_of_direct_absorption_at_1_per_μm_eV": 6.03, "onset_above_band_gap_eV": 0.77, "onset_of_direct_absorption_at_10_per_μm_eV": 6.75, "direct_absorption_at_589_nm_per_μm": 0, "efficiency_of_an_ideal_solar_cell_0.5_μm_thick_by_direct_absorption_percent": 0.0}, "structure": {"cell": {"a": 5.623, "b": 9.077, "c": 4.987, "beta": 90.49}, "sites": [["Ge", "4b", 0, 0.1781, 0], ["Si", "4b", 0.195, 0.3266, 0.4952], ["O", "2a", 0.1119, 0, 0.9485], ["O", "2a", 0.6585, 0, 0.4212], ["N", "4b", 0.2124, 0.2989, 0.8346], ["N", "4b", 0.4633, 0.2734, 0.354]], "relaxed_in": "r²SCAN", "starting_structure": "a calculated one from the Materials Project"}, "ground_state": {"method": "r²SCAN", "program": "dft", "energy_above_hull_meV_per_atom": 51, "magnetic_order": "none"}, "notes_on_the_results": {"notes": ["Every transition is moved up by 1.06 eV, which makes the least direct gap 5.26 eV, as in HSE06. That is also its band gap.", "The transition across r²SCAN's least direct gap, at Γ, is weak: its Kane energy 2|p|²/m is 0.20 eV, as a mean over polarisations. The first transition at that point whose mean Kane energy is 1 eV or more lies 0.77 eV higher.", "Direct absorption that is under 1 per μm, but can still matter in a thick piece, begins at the least direct gap of 5.26 eV.", "Some polarisation reaches 1 per μm at 6.02 eV, and at 6.13 eV all of them do, a spread of 0.11 eV. The first polarisation lies at 28° from c and the last at 39° from c, 67° apart.", "Up to 12 eV, the mean ε₂, smoothed by 0.1 eV, has a peak of 3.8 at 8.6 eV.", "The onsets share the error of HSE06's gap. In our tests on crystals other than halides to which it gave 4 to 6 eV, HSE06 missed 14 measured band gaps by 0.4 eV on average, nearly always too narrow, and 28 edges of absorption by as much, either way."]}, "run_times": {"this_property": ["HSE06 single point (10 atoms, 48 k-points): 16 s on 16 vCPUs (Intel Xeon Platinum 8259CL).", "r²SCAN single point with independent-particle optics (10 atoms, 120 k-points, 60-point k-mesh for the optics, 63 bands, k·p interpolation between the k-points): 35 s on 4 vCPUs (AMD EPYC).", "r²SCAN single point with independent-particle optics (10 atoms, 120 k-points, 1 k-point for the optics, 18 empty bands): 20 s on 4 vCPUs (AMD EPYC).", "Together these used 7.9 vCPU-minutes."]}}